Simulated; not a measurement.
{"formula": "Rb2Cu2GeCl6", "space_group": "C2/m", "property": "relaxed structure and formation energy", "method": {"name": "r²SCAN+rVV10", "program": "dft"}, "notes": ["A learned potential took the relaxation's first steps, and DFT finished it. No distortion of lower symmetry was looked for, except any that an order of spins or orbitals brings, so the crystal may be unstable against one.", "The hull is built from a list of measured and predicted phases of these elements, in the same method. Most of those were relaxed by a learned potential and then loosely by DFT, which in a few left the potential's cell as it was.", "In our tests the cohesive energies of 22 transition metals missed by 0.4 eV per atom on average, and a compound carries its elements' errors in proportion.", "A label such as Cl1 counts that element's sites, in the structure's order.", "The formation energy is relative to bcc Rb, fcc Cu, diamond Ge and Cl₂ molecules.", "Our list of phases has no other structure of this formula, so none was compared.", "r²SCAN binds monovalent Cu in halides too weakly against divalent Cu and the metal, by 0.3 to 0.5 eV for each Cu atom in our tests against measurement. So it makes the real CuCl, CuBr and CuI unstable, and halides with less Cu too stable.", "r²SCAN+rVV10 puts Cu's and Ag's filled d levels too high, so such a compound's gap is typically 1 to 2 eV too narrow, and can close."], "structure": {"cell": {"a": 12.587, "b": 7.277, "c": 7.361, "beta": 120.84}, "sites": [["Rb", "4i", 0.2328, 0, 0.7129], ["Cu", "4i", 0.446, 0, 0.2969], ["Ge", "2a", 0, 0, 0], ["Cl", "4i", 0.2433, 0, 0.1708], ["Cl", "8j", 0.0416, 0.2449, 0.295]], "relaxed_in": "r²SCAN+rVV10", "before_relaxation": {"source": "a calculated one from the Alexandria database", "space_group": "C2/m", "cell": {"a": 12.714, "b": 7.42, "c": 7.626, "beta": 120.61}, "sites": [["Rb", "4i", 0.2274, 0, 0.7068], ["Cu", "4i", 0.4474, 0, 0.2926], ["Ge", "2a", 0, 0, 0], ["Cl", "4i", 0.2431, 0, 0.1602], ["Cl", "8j", 0.0407, 0.2445, 0.2891]]}}, "values": {"formation_energy_eV_per_atom": -1.309, "energy_above_hull_meV_per_atom": 88, "cohesive_energy_eV_per_atom": 3.3, "band_gap_eV": 1.78, "gap_is_direct": false, "least_direct_gap_eV": 1.98, "density_g_per_cm3": 3.35, "volume_Å3_per_atom": 26.31, "magnetic_order": "none", "dimensions_of_bonding": 3, "is_polar": false, "nearest_neighbours_Å": {"Cu–Cl": 2.22, "Ge–Cl": 2.65, "Rb–Cl": 3.29}, "neighbours": {"Rb": "10 Cl at 3.29 to 4.06 Å and 2 Cu at 3.72 and 4.08 Å [2 more Cl at 4.45 Å]", "Cu": "3 Cl at 2.22 Å and 1 Cu at 2.57 Å [CuCl₃, with angles of 114 and 121°]", "Ge": "6 Cl at 2.65 Å [GeCl₆ octahedron, angles 85 to 95°]", "Cl1": "1 Cu at 2.22 Å, 1 Ge at 2.65 Å (Cu–Cl–Ge 177°) and 4 Rb (1 at 3.30, 2 at 3.71 and 1 at 4.06 Å)", "Cl2": "1 Cu at 2.22 Å, 1 Ge at 2.65 Å (Cu–Cl–Ge 134°) and 3 Rb (1 at 3.29, 1 at 3.42 and 1 at 3.86 Å)"}, "lowest_mixture_of_other_formulas": [{"formula": "Rb2GeCl6", "space_group": "Fm-3m", "share_of_atoms": 0.818, "formation_energy_eV_per_atom": -1.708, "structure_is_by_analogy": true}, {"formula": "Cu", "share_of_atoms": 0.182}], "energy_above_that_mixture_meV_per_atom": 88}, "notes_on_the_results": {"notes": ["Through its 3 Cl, Cu shares corners with 3 Ge. Through its 6 Cl, Ge shares corners with 6 Cu. That count leaves out Rb.", "No moments survive from a start with parallel spins.", "The band gap is indirect, from a point near k = (0, 0.42, 0.5) to the zone-boundary point k = (0, 0, 0.5). The least direct gap lies at a point near k = (0, 0.03, 0.5). Here k is in the reciprocal axes of the conventional cell."], "on_the_method": {"known_error": "On compounds with a large volume per atom in our tests, it missed measured formation enthalpies by 0.06 eV per atom and volumes by 1.7% on average. Its competing phases and elements may have used any of our builds. Put on one zero, their energies agreed within 0.13 meV per atom in nine of ten, but about one magnetic run in fifty ended in another state."}}, "run_times": {"relaxation_and_ground_state": ["The learned potential PET-MAD, first guess at the structure, which DFT may not use (11 atoms): 19 s on 4 vCPUs (AMD EPYC).", "r²SCAN+rVV10 single point (11 atoms, 36 k-points, spin-polarised): 23 s on 4 vCPUs (Intel Xeon).", "r²SCAN+rVV10 single point (11 atoms, 5×5×5 k-mesh): 11 s on 16 vCPUs (Intel Xeon).", "r²SCAN+rVV10 relaxation (11 atoms, 36 k-points, 5 steps): 11 s on 16 vCPUs (Intel Xeon).", "r²SCAN+rVV10 single point with band energies (11 atoms, 36 k-points, bands at 86 k-points): 12 s on 16 vCPUs (Intel Xeon).", "r²SCAN+rVV10 single point with band energies, 2 runs (11 atoms, 36 k-points): 18 s (bands at 32 k-points) and 18 s (bands at 24 k-points) on 4 vCPUs (Intel Xeon).", "Together these used 14 vCPU-minutes."]}}